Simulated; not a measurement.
{"formula": "ScZn2In", "space_group": "P4/mmm", "property": "plasma frequency and Fermi velocity", "method": {"name": "r²SCAN", "program": "The DFT code and BoltzTraP2 26.3.1", "known_error": "In our tests on 28 metals, its plasma frequencies missed the measured ones by 13% in the median and were mostly too high, most of all in the magnets Fe and FeSn, at 1.7 and 2.6 times the measured."}, "notes": ["BoltzTraP2 interpolated the bands from 252 irreducible k-points. The sums over the Fermi surface are at 300 K, without spin–orbit coupling. The plasma frequency is Drude's, unscreened. All electrons are taken to have one mean free path λ, which isn't calculated. Correlations that make electrons heavier are left out."], "values": {"plasma_frequency_eV": 6.2, "rms_fermi_velocity_1e5_m_per_s": 6.82, "resistivity_times_mean_free_path_1e-16_ohm_m2": 9.46, "lowest_plasma_frequency_eV": 5.92, "highest_plasma_frequency_eV": 6.71, "resistivity_times_mean_free_path_along_best_axis_1e-16_ohm_m2": 8.24, "resistivity_times_mean_free_path_along_worst_axis_1e-16_ohm_m2": 10.2}, "structure": {"cell": {"a": 4.215, "c": 4.117}, "sites": [["Sc", "1a", 0, 0, 0], ["Zn", "2e", 0, 0.5, 0.5], ["In", "1c", 0.5, 0.5, 0]], "relaxed_in": "r²SCAN", "starting_structure": "a calculated one from the Alexandria database"}, "ground_state": {"method": "r²SCAN", "program": "dft", "energy_above_hull_meV_per_atom": 51, "magnetic_order": "none"}, "notes_on_the_results": {"notes": ["The plasma frequency is 5.92 eV in the ab plane and 6.71 along c, with a root mean square of 6.20. On their own k-mesh, these sums have 0.58 states per eV and atom at the Fermi level.", "The resistivity times λ is 10.2 × 10⁻¹⁶ Ω m² in the ab plane and 8.24 along c, with a harmonic mean of 9.46."]}, "run_times": {"this_property": ["r²SCAN single point with band energies, 3 runs (4 atoms, 588 k-points): from 8 s (bands at 105 k-points) to 12 s (bands at 320 k-points) on 4 vCPUs (AMD EPYC), summing to 30 s.", "BoltzTraP2, band interpolation and Boltzmann transport, 2 runs (4 atoms, 5 bands): 9 s (252 irreducible k-points) and 10 s (105 irreducible k-points) on 4 vCPUs (AMD EPYC).", "Together these used 3.3 vCPU-minutes."]}}